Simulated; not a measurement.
{"material": "amorphous Co₇₁Ta₂₀Hf₉", "nominal_atomic_percent": {"Co": 71.0, "Hf": 9.0, "Ta": 20.0}, "how_its_cells_were_made": "The learned potential PET-OMat-S 1.0 cooled 4 melts of about 100 atoms (starting temperature 2000 to 2200 K) at 17 to 47 K/ps, with its pressure corrected to DFT's, to 45% of their starting temperature, and then to 300 K in a few ps. VASP, in r²SCAN at one k-point, with collinear spin from a ferromagnetic start, then relaxed each glass's atoms and volume at 0 K. So fast a quench leaves more disorder than a real glass has, and the composition may really crystallise or unmix.", "cell": "Number 2 of 4. One cell's values scatter about the glass's.", "atoms_in_the_cell": {"Co": 72, "Hf": 9, "Ta": 20}, "structure": {"method": "A learned potential's quench, relaxed in r²SCAN by VASP.", "cubic_cell_side_angstrom": 10.958, "positions_angstrom": {"Co": [[3.47, 0.99, 8.03], [8.32, 2.66, 8.0], [7.41, 0.47, 6.48], [8.98, 4.49, 9.55], [4.85, 10.54, 6.68], [8.68, 9.13, 6.22], [5.35, 5.46, 4.09], [9.58, 3.13, 0.78], [9.79, 0.8, 7.09], [2.54, 0.54, 5.61], [4.35, 3.46, 8.68], [10.88, 3.21, 2.71], [7.6, 4.51, 4.38], [0.28, 8.07, 10.31], [6.69, 4.18, 8.99], [1.74, 3.81, 8.71], [2.08, 1.71, 9.85], [10.79, 3.38, 7.03], [10.54, 0.94, 2.52], [4.72, 7.47, 1.19], [1.01, 1.89, 0.91], [7.43, 4.3, 0.54], [7.97, 8.63, 3.81], [9.67, 0.78, 0.27], [1.84, 7.51, 8.32], [3.98, 3.51, 4.03], [8.76, 7.21, 8.39], [4.01, 7.72, 9.77], [4.5, 9.73, 0.32], [0.41, 10.3, 5.85], [7.46, 6.44, 10.41], [8.84, 4.57, 2.42], [1.23, 5.39, 6.54], [0.01, 10.89, 9.5], [8.89, 2.52, 3.54], [4.79, 10.05, 8.98], [0.57, 4.17, 10.84], [4.13, 9.51, 2.69], [6.65, 10.92, 10.54], [3.79, 2.38, 1.52], [4.19, 1.02, 10.43], [4.19, 8.34, 7.49], [9.42, 9.86, 2.35], [5.7, 2.7, 0.06], [2.42, 9.9, 7.23], [8.58, 7.72, 1.58], [5.32, 0.58, 1.64], [8.66, 2.64, 5.84], [8.52, 4.96, 7.16], [1.14, 1.1, 7.69], [6.8, 2.0, 4.58], [2.46, 8.69, 1.17], [7.92, 2.27, 10.28], [3.87, 9.25, 4.98], [10.5, 8.59, 4.55], [4.75, 6.9, 5.8], [3.17, 5.39, 5.2], [1.92, 1.84, 3.21], [0.22, 5.5, 2.25], [0.55, 10.33, 0.87], [10.2, 6.92, 6.25], [9.29, 6.61, 3.59], [3.13, 3.8, 10.65], [8.6, 0.38, 8.99], [0.8, 6.48, 4.29], [2.76, 0.22, 1.36], [1.39, 4.02, 4.5], [4.37, 4.97, 1.75], [5.61, 7.9, 3.79], [5.02, 1.71, 6.01], [6.25, 8.77, 6.03], [6.25, 8.32, 10.26]], "Hf": [[2.12, 6.33, 10.94], [9.0, 9.2, 10.64], [2.31, 9.81, 9.79], [6.05, 1.47, 8.48], [3.09, 7.0, 3.11], [5.91, 4.13, 6.34], [10.64, 9.01, 7.89], [2.76, 3.0, 6.38], [7.77, 1.05, 1.82]], "Ta": [[10.05, 4.68, 4.96], [7.68, 6.75, 5.55], [9.12, 0.02, 4.56], [1.94, 7.86, 5.9], [0.0, 5.75, 8.6], [10.51, 2.45, 9.32], [0.3, 1.8, 5.06], [1.53, 10.13, 3.55], [2.17, 4.13, 2.13], [6.58, 9.22, 1.65], [6.08, 3.38, 2.6], [6.81, 6.24, 2.22], [6.32, 10.49, 4.23], [6.26, 6.63, 8.06], [5.12, 5.5, 10.51], [7.17, 9.47, 8.22], [4.07, 0.96, 3.76], [9.8, 6.05, 0.34], [0.22, 7.99, 2.02], [3.41, 5.72, 7.92]]}}, "density": {"method": "The volume that VASP's r²SCAN gave after the learned potential's quench.", "known_error": "Against 31 measured amorphous metals it was 3% high on average, and its root-mean-square error in a change was 9%.", "g_per_cm3": 11.9}}